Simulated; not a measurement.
{"material": "amorphous SiO₂/largely crystalline HfO₂ with an oxide layer of 50% Y and 50% Zr", "family": "dipole layers between amorphous silica and largely crystalline hafnia", "design": {"dopant": "Y", "codopant": "Zr", "share": 50}, "added_cations_1e14_per_cm2": {"Y": 3.63, "Zr": 3.63}, "method": "Learned potentials made this structure. NEP89 quenched the two films, and PET-MAD relaxed them, and then, with every mass set to 25 u, melted the middle of the stack at 5000 K, held it at 3200 K for 4.5 ps, cooled it to 1400 K in 9 ps and then to 100 K, and relaxed it. r²SCAN at 500 eV (PAW, Γ point, dipole correction) then relaxed it for up to 12 steps, towards 0.12 eV/Å. Atoms tagged 0 stayed where the potentials put them, and those tagged 2 moved as one body. The undoped stacks' and crystalline oxides' values were calculated beforehand in the DFT code, with the same PAW files. A threshold shift is the vacuum step of a blank, which is the same stack with a layer of HfO₂, less this stack's.", "check_against_measurements": "This method missed its check: for six elements, differences between mean shifts were 0.32 V off, where 0.25 was allowed and predicting no change gives 0.44. That supports a large change's direction, and not its size. The other quantities are unchecked. Measured with Y alone, in other stacks: −0.14 V for 0.1 nm of its oxide, and −0.22 V for 0.7 nm (Zheng et al., IEEE Transactions on Electron Devices, 2022). No measured shift was compared for Zr.", "limits": "There is no silicon channel, gate metal or fixed charge, and the layer was put at the interface by hand. The potentials have no explicit long-range electrostatics. PET-MAD's energies favour large dipoles more than r²SCAN's do, so it probably exaggerates differences between layers. The slab's free faces can set its gap. The melt's height is fixed by an assumed volume for each oxide, which the added thickness mostly repeats.", "note": "This is one small glass. Its step scatters from glass to glass by 0.6 to 1.2 V, depending on the layer, so only the mean of many is a prediction. A state's shares are as the DFT code divides it among the atoms, and another division would give other shares.", "zero_of_the_shifts": "The blank only adds HfO₂ to HfO₂, which should shift nothing, yet its vacuum step lies 0.26 ± 0.05 V from that of the stack with no layer, for an unknown cause. So the zero of these shifts is unsure by about that much, and those from the blank were mostly more negative than the measured ones.", "threshold_shift_of_all_cells_V": {"mean": -0.286, "standard_error": 0.068, "cells": 128, "mean_from_the_stack_with_no_layer": -0.021}, "r2SCAN": {"vacuum_step_hafnia_less_silica_eV": -1.619, "slab_gap_eV": 4.286, "highest_filled_state_shares": {"Si": 0.01, "O": 0.95, "Hf": 0.01, "Zr": 0.02, "Y": 0.01}, "lowest_empty_state_shares": {"Si": 0.0, "O": 0.38, "Hf": 0.21, "Zr": 0.4, "Y": 0.01}, "threshold_shift_V": -0.165, "largest_force_left_eV_per_angstrom": 0.117, "dopants": {"Y": {"effective_coordination_number": 4.32, "oxygen_bond_angstrom": 2.21, "share_of_its_oxygens_on_Si": 0.67, "share_of_its_oxygens_on_Hf": 0.27}, "Zr": {"effective_coordination_number": 5.46, "oxygen_bond_angstrom": 2.089, "share_of_its_oxygens_on_Si": 0.16, "share_of_its_oxygens_on_Hf": 0.79}}, "Si_O_Si_bridges": 41, "oxygens_on_one_Si": 14, "O_O_bonds": 0}, "structure_from_the_learned_potentials": {"cell_angstrom": [10.5, 10.5, 29.0], "elements": "Si Si Si O O Si O Si O O O O O Si O Si O Si O O O Si O O Si O O O O O Si Si Si O Si Si O Si O O O O Si O Si O O O O O Si Si O O O Si Si O O O Si O O Si O O O O O O O O O O Hf O Hf Hf Hf O O Hf O O O O O O Hf Hf O Hf Hf O O Hf Hf O O Hf Hf Hf O O O Hf O Hf O Hf Hf O O O O O Hf O O Hf O O O O O O O O O O Hf O O O O O Hf O O Hf O O O Hf O Zr O Y O O O O Y O O Zr O Y O Y O Zr O O O Zr", "tags": "0111111110000101010111011111001000110011111001111100000000010000100101112111222211211221122121221212212121112212111211221111212112112221212222211111111111111111111111", "positions_angstrom": [[6.223, 4.49, 6.392], [6.014, 4.307, 9.467], [8.315, 2.574, 10.397], [2.308, 3.487, 14.125], [3.03, 9.862, 14.58], [1.086, 5.739, 10.662], [1.018, 4.9, 9.277], [9.415, 7.516, 11.654], [1.888, 7.128, 10.384], [4.187, 0.811, 5.741], [7.568, 8.087, 5.843], [6.368, 3.982, 7.919], [7.666, 4.291, 5.644], [2.263, 7.18, 16.543], [9.73, 7.758, 7.324], [6.028, 9.312, 11.699], [4.166, 2.169, 7.935], [9.544, 1.975, 13.146], [9.373, 4.705, 7.578], [8.955, 2.563, 14.517], [6.806, 10.26, 10.615], [3.459, 0.225, 11.431], [4.89, 8.663, 6.196], [9.226, 7.672, 13.265], [4.108, 9.242, 15.571], [6.648, 5.748, 9.758], [5.654, 7.979, 10.829], [6.919, 9.29, 13.002], [3.679, 10.112, 8.035], [10.27, 10.38, 7.051], [7.436, 0.083, 9.173], [9.988, 9.17, 8.065], [6.169, 7.696, 6.652], [6.127, 0.39, 8.216], [6.744, 7.322, 9.819], [1.078, 4.196, 13.29], [9.416, 6.224, 5.294], [9.2, 7.764, 5.789], [9.563, 3.472, 9.907], [1.808, 4.788, 11.85], [3.264, 8.526, 16.883], [8.137, 7.614, 10.644], [1.313, 8.658, 10.249], [8.571, 9.499, 8.742], [10.389, 3.931, 8.591], [4.598, 9.891, 12.169], [8.305, 1.424, 9.28], [6.873, 3.286, 10.424], [2.322, 9.751, 10.848], [5.16, 8.076, 15.183], [9.216, 4.729, 5.948], [3.746, 9.859, 6.414], [6.428, 7.874, 8.275], [5.076, 3.48, 5.786], [2.205, 9.547, 5.874], [0.645, 10.102, 5.718], [0.906, 2.618, 6.049], [0.977, 9.071, 8.685], [0.717, 1.18, 5.246], [4.503, 4.206, 9.946], [3.995, 2.358, 6.315], [5.842, 6.102, 6.353], [2.51, 2.918, 5.923], [4.596, 0.791, 8.697], [4.237, 1.051, 10.237], [0.59, 2.769, 7.669], [10.373, 3.712, 5.372], [10.436, 8.694, 11.119], [10.183, 8.895, 5.023], [2.799, 6.156, 15.442], [4.648, 4.764, 13.206], [5.022, 5.255, 16.622], [9.728, 4.688, 22.155], [6.125, 8.52, 17.875], [8.063, 4.826, 18.171], [0.036, 3.822, 16.931], [0.979, 0.553, 22.448], [6.228, 8.462, 23.545], [2.724, 3.215, 23.547], [6.228, 9.935, 22.155], [4.514, 0.707, 20.248], [9.786, 2.073, 19.958], [6.228, 1.963, 21.962], [7.736, 3.006, 17.112], [4.416, 5.99, 20.187], [4.476, 1.918, 23.92], [0.978, 1.923, 23.92], [9.423, 3.878, 19.29], [6.152, 2.037, 19.862], [9.728, 3.217, 23.547], [2.729, 9.938, 22.161], [9.736, 7.505, 19.705], [6.225, 3.214, 23.547], [9.777, 8.944, 18.123], [0.978, 7.171, 23.921], [9.731, 8.466, 23.549], [6.296, 6.97, 16.443], [2.728, 1.966, 21.962], [7.941, 8.678, 19.734], [4.478, 0.552, 22.446], [4.476, 5.8, 22.44], [4.57, 10.068, 18.461], [6.231, 7.212, 21.958], [4.427, 3.272, 20.325], [7.974, 1.919, 23.918], [9.519, 2.187, 16.411], [2.8, 3.857, 18.37], [2.846, 2.204, 19.745], [7.979, 7.169, 23.914], [0.977, 5.805, 22.444], [6.347, 7.466, 19.859], [0.974, 4.366, 23.973], [7.839, 5.662, 16.242], [1.106, 3.209, 20.031], [7.909, 0.503, 16.078], [4.476, 4.36, 23.968], [0.869, 4.668, 18.613], [0.97, 6.066, 20.288], [9.734, 1.968, 21.963], [2.729, 8.464, 23.547], [2.776, 0.568, 18.332], [4.97, 2.709, 15.202], [0.885, 0.723, 20.155], [7.978, 1.222, 20.404], [7.976, 4.361, 23.969], [8.053, 6.194, 20.283], [9.73, 9.938, 22.16], [1.232, 8.621, 19.552], [9.768, 6.182, 18.183], [6.227, 4.685, 22.155], [2.688, 7.316, 19.864], [0.174, 5.21, 14.05], [4.479, 7.167, 23.914], [2.727, 7.215, 21.96], [9.738, 7.217, 21.961], [0.676, 0.87, 16.272], [7.977, 5.8, 22.442], [6.438, 0.494, 18.422], [2.725, 4.688, 22.158], [7.978, 0.55, 22.447], [4.48, 9.608, 23.972], [7.976, 9.61, 23.972], [0.98, 9.614, 23.977], [4.765, 4.552, 18.681], [0.82, 7.749, 16.163], [7.936, 9.647, 17.695], [4.88, 10.469, 16.373], [8.476, 9.57, 14.267], [6.384, 6.134, 18.372], [8.533, 1.991, 11.894], [6.667, 3.907, 19.36], [0.359, 2.836, 12.736], [9.704, 6.523, 15.41], [2.275, 6.414, 18.034], [10.138, 6.094, 11.278], [3.991, 4.52, 14.972], [9.568, 1.014, 18.225], [3.778, 3.512, 11.767], [4.368, 8.516, 19.739], [1.779, 1.038, 14.294], [5.028, 2.486, 18.012], [6.106, 1.806, 16.47], [8.037, 8.272, 16.043], [10.129, 0.489, 13.506], [2.901, 1.423, 12.34], [0.815, 10.308, 18.219]]}, "structure_after_r2SCAN": {"cell_angstrom": [10.5, 10.5, 29.0], "elements": "Si Si Si O O Si O Si O O O O O Si O Si O Si O O O Si O O Si O O O O O Si Si Si O Si Si O Si O O O O Si O Si O O O O O Si Si O O O Si Si O O O Si O O Si O O O O O O O O O O Hf O Hf Hf Hf O O Hf O O O O O O Hf Hf O Hf Hf O O Hf Hf O O Hf Hf Hf O O O Hf O Hf O Hf Hf O O O O O Hf O O Hf O O O O O O O O O O Hf O O O O O Hf O O Hf O O O Hf O Zr O Y O O O O Y O O Zr O Y O Y O Zr O O O Zr", "tags": "0111111110000101010111011111001000110011111001111100000000010000100101112111222211211221122121221212212121112212111211221111212112112221212222211111111111111111111111", "positions_angstrom": [[6.223, 4.49, 6.392], [6.013, 4.328, 9.454], [8.298, 2.57, 10.305], [2.247, 3.441, 14.022], [2.922, 9.761, 14.339], [1.153, 5.73, 10.584], [1.06, 4.877, 9.216], [9.47, 7.483, 11.579], [1.957, 7.112, 10.303], [4.187, 0.811, 5.741], [7.568, 8.087, 5.843], [6.368, 3.982, 7.919], [7.666, 4.291, 5.644], [2.176, 7.169, 16.316], [9.73, 7.758, 7.324], [6.111, 9.357, 11.673], [4.166, 2.169, 7.935], [9.604, 1.917, 12.942], [9.373, 4.705, 7.578], [9.012, 2.513, 14.306], [6.866, 10.323, 10.597], [3.506, 0.199, 11.42], [4.89, 8.663, 6.196], [9.244, 7.61, 13.184], [4.033, 9.19, 15.32], [6.67, 5.749, 9.777], [5.729, 8.018, 10.825], [7.016, 9.322, 12.963], [3.679, 10.112, 8.035], [10.27, 10.38, 7.051], [7.456, 0.112, 9.132], [9.988, 9.17, 8.065], [6.169, 7.696, 6.652], [6.127, 0.39, 8.216], [6.78, 7.323, 9.802], [1.063, 4.149, 13.129], [9.416, 6.224, 5.294], [9.2, 7.764, 5.789], [9.548, 3.501, 9.898], [1.863, 4.78, 11.763], [3.204, 8.487, 16.648], [8.204, 7.607, 10.569], [1.369, 8.638, 10.22], [8.571, 9.499, 8.742], [10.389, 3.931, 8.591], [4.691, 9.944, 12.168], [8.3, 1.477, 9.131], [6.85, 3.272, 10.398], [2.416, 9.695, 10.814], [5.091, 8.034, 14.936], [9.216, 4.729, 5.948], [3.746, 9.859, 6.414], [6.428, 7.874, 8.275], [5.076, 3.48, 5.786], [2.205, 9.547, 5.874], [0.645, 10.102, 5.718], [0.906, 2.618, 6.049], [0.977, 9.071, 8.685], [0.717, 1.18, 5.246], [4.495, 4.237, 9.899], [3.995, 2.358, 6.315], [5.842, 6.102, 6.353], [2.51, 2.918, 5.923], [4.596, 0.791, 8.697], [4.264, 1.064, 10.236], [0.59, 2.769, 7.669], [10.373, 3.712, 5.372], [10.51, 8.668, 11.112], [10.183, 8.895, 5.023], [2.708, 6.124, 15.234], [4.626, 4.772, 13.095], [4.958, 5.247, 16.422], [9.626, 4.707, 21.91], [6.021, 8.529, 17.653], [7.965, 4.81, 17.922], [-0.059, 3.825, 16.709], [0.877, 0.572, 22.203], [6.126, 8.48, 23.3], [2.622, 3.234, 23.302], [6.126, 9.954, 21.911], [4.414, 0.716, 19.999], [9.688, 2.08, 19.727], [6.125, 1.982, 21.717], [7.64, 2.994, 16.861], [4.334, 6.004, 19.946], [4.374, 1.937, 23.675], [0.876, 1.942, 23.675], [9.32, 3.875, 19.057], [6.053, 2.035, 19.617], [9.625, 3.236, 23.302], [2.627, 9.957, 21.916], [9.637, 7.483, 19.469], [6.122, 3.232, 23.302], [9.69, 8.933, 17.92], [0.876, 7.19, 23.676], [9.629, 8.485, 23.304], [6.247, 6.986, 16.214], [2.626, 1.984, 21.717], [7.837, 8.675, 19.506], [4.375, 0.57, 22.202], [4.373, 5.819, 22.196], [4.465, 10.066, 18.209], [6.129, 7.23, 21.713], [4.326, 3.277, 20.081], [7.871, 1.937, 23.673], [9.432, 2.168, 16.216], [2.71, 3.848, 18.115], [2.759, 2.206, 19.493], [7.876, 7.187, 23.669], [0.875, 5.824, 22.199], [6.239, 7.471, 19.616], [0.872, 4.384, 23.729], [7.748, 5.636, 15.995], [1.012, 3.202, 19.779], [7.857, 0.494, 15.869], [4.374, 4.378, 23.723], [0.779, 4.663, 18.383], [0.861, 6.068, 20.047], [9.632, 1.986, 21.719], [2.626, 8.483, 23.302], [2.674, 0.551, 18.09], [4.877, 2.634, 14.942], [0.786, 0.727, 19.933], [7.876, 1.221, 20.159], [7.874, 4.38, 23.725], [7.955, 6.201, 20.049], [9.628, 9.957, 21.915], [1.15, 8.621, 19.337], [9.671, 6.176, 17.934], [6.125, 4.704, 21.91], [2.597, 7.322, 19.63], [0.117, 5.129, 13.877], [4.377, 7.185, 23.669], [2.624, 7.234, 21.715], [9.636, 7.236, 21.716], [0.571, 0.824, 16.093], [7.874, 5.819, 22.198], [6.33, 0.497, 18.172], [2.622, 4.706, 21.914], [7.875, 0.569, 22.202], [4.378, 9.627, 23.727], [7.874, 9.629, 23.728], [0.878, 9.632, 23.732], [4.671, 4.556, 18.447], [0.738, 7.748, 15.941], [7.846, 9.645, 17.512], [4.777, 10.439, 16.116], [8.616, 9.553, 14.169], [6.323, 6.146, 18.132], [8.535, 1.892, 11.752], [6.563, 3.902, 19.105], [0.376, 2.811, 12.488], [9.654, 6.44, 15.224], [2.18, 6.41, 17.808], [10.196, 6.077, 11.178], [3.926, 4.49, 14.826], [9.463, 1.001, 18.017], [3.827, 3.448, 11.687], [4.256, 8.527, 19.495], [1.783, 1.024, 14.195], [4.932, 2.475, 17.765], [6.02, 1.776, 16.23], [7.974, 8.257, 15.898], [10.215, 0.453, 13.318], [2.909, 1.399, 12.291], [0.716, 10.293, 18.024]]}, "run_times": ["melt and quench of 2 cells with the learned potential PET-MAD, 64 runs (166 atoms): 2,063 to 6,118 s each on 4 vCPUs (AMD EPYC, Intel Xeon).", "r²SCAN relaxation, 128 runs (166 atoms): 125 to 1,102 s each on 16 vCPUs (AMD EPYC, Intel Xeon).", "HSE06 single point, 4 runs (166 atoms): 423 to 1,475 s each on 16 vCPUs (AMD EPYC, Intel Xeon)."]}